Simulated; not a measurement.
{"formula": "TlAs4O6I", "space_group": "P6/mmm", "property": "orbital make-up of the electronic states", "method": {"name": "r²SCAN+rVV10, with Löwdin's projections of the states", "program": "our DFT code", "known_error": "In our tests on 61 crystals, our DFT code and VASP agreed within 0.05 eV on a centre and 1 point on a share nine times in ten, but another choice of orbitals often changes a share by 10 to 60% of itself, and typically moves a centre by 0.1 eV, or by 0.3 for an early metal's d and 0.7 for a metal's p."}, "notes": ["Our DFT code projects the states on free atoms' orbitals, made orthogonal by Löwdin's method, and our own script averages over energy, so counts and shares are approximate.", "A shell's centre is the mean energy of the middle 80% of its filled states, over all its element's atoms, and its marks are the means around their 10% and 90% points. Its count includes its share of the bonds, so a formally empty shell has one too.", "What a shell has below the lowest energy that is counted, as in the 2s bands of N, O and F, is left out, so its count can be short.", "Energies are from the valence-band top, and states are counted down to −12 eV, or −17 for Tl 6s and As 4s. A shell may have gaps between its marks, so its centre is a mean and needn't be a level. Weight in a distant band can pull a mark far out, and the centre too.", "The shares of the highest filled and the lowest empty state are means over any states that are degenerate with them. Those within 0.3 eV can differ, since a flatter band nearby can outweigh that state.", "The rest of the states lies in shells that aren't named, such as most elements' outer s, or in no orbital, as between the atoms.", "These states are calculated without spin–orbit coupling, which would split I 5p and Tl 6p.", "The remaining notes are on the crystal's structure and ground state.", "The gap in r²SCAN+rVV10 is typically 20 to 30% too narrow, by our tests.", "With spin–orbit coupling a gap in r²SCAN+rVV10 is usually too narrow, so it needn't be nearer the real one than the gap without."], "structure": {"cell": {"a": 5.292, "c": 9.117}, "sites": [["Tl", "1a", 0, 0, 0], ["As", "4h", "1/3", "2/3", 0.2873], ["O", "6i", 0.5, 0, 0.1808], ["I", "1b", 0, 0, 0.5]], "relaxed_in": "r²SCAN+rVV10", "starting_structure": "a calculated one, made by putting other elements into a structure from the Materials Project or the Crystallography Open Database and relaxing it with the learned potential PET-OMat"}, "values": {"filled_shells": {"Tl 6s": {"electrons_per_atom": 2.0, "centre_eV": -3.29, "lower_mark_eV": -5.4, "upper_mark_eV": -1.6}, "Tl 6p": {"electrons_per_atom": 0.5, "centre_eV": -3.37, "lower_mark_eV": -6.0, "upper_mark_eV": -1.5}, "As 4s": {"electrons_per_atom": 1.4, "centre_eV": -7.99, "lower_mark_eV": -12.0, "upper_mark_eV": -1.3}, "As 4p": {"electrons_per_atom": 1.8, "centre_eV": -4.91, "lower_mark_eV": -7.4, "upper_mark_eV": -1.6}, "O 2p": {"electrons_per_atom": 4.8, "centre_eV": -4.34, "lower_mark_eV": -8.1, "upper_mark_eV": -1.9}, "I 5p": {"electrons_per_atom": 5.5, "centre_eV": -1.45, "lower_mark_eV": -3.0, "upper_mark_eV": -0.4}}, "shares_within_0.3_eV_of_the_valence_band_top_percent": {"I 5p": 57, "O 2p": 18, "As 4s": 15, "As 4p": 9, "Tl 6p": 1, "the rest": 1}, "shares_within_0.3_eV_of_the_conduction_band_bottom_percent": {"As 4p": 55, "O 2p": 15, "As 4s": 4, "Tl 6p": 3, "the rest": 22}, "shares_of_the_highest_filled_state_percent": {"I 5p": 55, "O 2p": 19, "As 4s": 17, "As 4p": 8, "the rest": 1}, "shares_of_the_lowest_empty_state_percent": {"As 4p": 43, "Tl 6p": 18, "As 4s": 9, "O 2p": 4, "the rest": 26}}, "ground_state": {"method": "r²SCAN+rVV10", "program": "our DFT code", "energy_above_hull_meV_per_atom": 0, "magnetic_order": "none"}, "run_times": {"this_property": ["Our DFT code, r²SCAN+rVV10 single point with density of states (12 atoms, 108 k-points, 864-point k-mesh for the density of states): 15 s on 16 vCPUs (Intel Xeon)."]}}